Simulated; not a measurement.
{"formula": "BaF2", "space_group": "Fm-3m", "property": "the optical frequencies, with the atoms that move in each", "method": {"name": "lattice dynamics at Γ, starting from the crystal as relaxed in rVV10", "program": "VASP 6.6.1", "run_in": "rVV10", "as_run": ["VASP calculated the vibrations at Γ from displacements in rVV10, for the relaxed crystal."], "in_general": "The harmonic frequencies at the zone centre of the primitive cell are calculated in the ground state's own method and magnetic order, for a metal or an insulator. They leave out the longitudinal shift, anharmonicity and the rest of the zone, so they can't show that a crystal is stable. Against 15 or more crystals' measurements, r²SCAN's and HSE06's highest frequency was typically 2 or 3% off, more if soft. Our DFT code gives the force constants, or VASP the forces on displaced atoms, from which our own scripts take them. The scripts impose the crystal's symmetry and the acoustic sum rule, and find the modes."}, "notes": ["VASP calculated the vibrations at Γ from displacements in rVV10, for the relaxed crystal."], "values": {"lowest_optical_vibration_at_Γ_in_cm⁻¹": 189, "highest_vibration_at_Γ_without_the_longitudinal_shift_in_cm⁻¹": 247}, "structure": {"cell": {"a": 6.211}, "sites": [["Ba", "4a", 0, 0, 0], ["F", "8c", 0.25, 0.25, 0.25]], "relaxed_in": "rVV10", "starting_structure": "a measured one from the Crystallography Open Database"}, "notes_on_the_results": {"notes": ["Optical vibrations at Γ in cm⁻¹, each with the element that has the largest share of its kinetic energy: 189 (×3, 78% F), 247 (×3, 100% F). In a polar crystal these are the transverse frequencies.", "Each element's frequency in cm⁻¹, if one of its atoms moved in every primitive cell, all in step, with the other atoms held, as a root mean square over sites and directions: Ba 88 and F 211. The root mean square of all the frequencies at Γ, with the three acoustic ones as zero, is 180 cm⁻¹."]}, "run_times": {"this_calculation": ["VASP, rVV10 forces in one displaced cell for Γ phonons, 2 runs (3 atoms, 6×6×6 k-mesh): 23 to 25 s each on 16 vCPUs (AMD EPYC)."]}}